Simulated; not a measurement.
{"formula": "ScFe2", "space_group": "Fd-3m", "property": "surface energy and work function", "of": {"face": "(1 0 0)", "termination": "half a plane of Fe, with Sc at 0.88 Å beneath it as cut"}, "method": {"name": "r²SCAN on a slab", "program": "dft", "known_error": "In our r²SCAN tests on four faces of Fe and Ni, work functions were 0.25 to 1.0 eV too low, and Fe's mean surface energy matched measurement; other magnets' are untested."}, "notes": ["The slab was started in the crystal's magnetic order, and no other was tried at the face.", "The surface stress is rough: in our test on one face of a metal, it went from 0.8 to 1.9 N/m with the mesh and the thickness.", "The moments are sizes, for each element's outermost atoms, however deep those lie. Each is within a sphere whose radius is about 0.4 of its atom's shortest bond, so a change in that bond at the face changes the value by that alone.", "The cut leaves half of one plane on each side, and a face that ends in a whole plane can have very different values.", "The cut breaks 40.4 Sc–Fe (2.92 Å), 16.1 Fe–Fe (2.49 Å) and 8.1 Sc–Sc (3.05 Å) bonds per nm², for the two new faces together.", "The slab is bare and stoichiometric. A learned potential (PET-OMat) chose its cut and starting positions, from which r²SCAN relaxed it. A reconstruction may have been missed, and no other thickness was tried.", "The remaining notes are on the crystal's structure and ground state.", "r²SCAN can give a metal moments that are too large, or that the real one lacks, and can choose the wrong order."], "values": {"surface_energy_J_per_m2": 2.01, "work_function_eV": 3.55, "tensile_surface_stress_averaged_over_directions_N_per_m": 1.1, "outer_atoms_move_out_from_slab_middle_A": {"Fe": -0.14}, "moment_within_spheres_of_topmost_atoms_μB": {"Fe": 2.85, "Sc": 0.6}, "their_moment_within_spheres_in_the_crystal_μB": {"Fe": 2.46, "Sc": 0.75}}, "structure": {"origin_choice": 2, "cell": {"a": 7.04}, "sites": [["Sc", "8a", 0.125, 0.125, 0.125], ["Fe", "16d", 0.5, 0.5, 0.5]], "relaxed_in": "r²SCAN", "starting_structure": "a measured one from the Crystallography Open Database", "slab": {"atoms": 36, "thickness_A": 10.6, "surface_cell": {"a": 4.98, "b": 9.96, "gamma": 90.0}}}, "ground_state": {"method": "r²SCAN", "program": "dft", "energy_above_hull_meV_per_atom": 0, "magnetic_order": "ferrimagnetic"}, "notes_on_the_results": {"notes": ["Another cut of this face gives 2.1 J/m², as the mean of its two sides."]}, "run_times": {"this_property": ["The learned potential PET-OMat, first guess at the structure, which DFT may not use (6 atoms): 8 s on 4 vCPUs (AMD EPYC).", "The learned potential PET-OMat, screening and relaxations of candidate slabs, 3 runs (at most 96 atoms): from 23 s (1 face) to 85 s (7 faces) on 16 vCPUs (AMD EPYC), summing to 2.2 min.", "r²SCAN relaxation in a fixed cell, 7 runs (spin-polarised, cell with vacuum): from 34 s (18 atoms, 64 k-points, 4 steps) to 8.2 min (60 atoms, 24 k-points, 5 steps) on 16 vCPUs (AMD EPYC), summing to 21 min.", "r²SCAN single point, 11 runs (spin-polarised): from 38 s (18 atoms, 121 k-points, cell with vacuum) to 6.0 min (60 atoms, 44 k-points, cell with vacuum) on 16 vCPUs (AMD EPYC), summing to 27 min.", "r²SCAN single point, 3 runs (6 atoms, spin-polarised): from 74 s (1,936 k-points) to 2.3 min (2,376 k-points) on 4 vCPUs (AMD EPYC), summing to 5.0 min.", "Together these used 14 vCPU-hours.", "These runs were for 7 cuts of its faces together."]}}